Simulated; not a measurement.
{"formula": "Cu2MgGeTe4", "space_group": "I-42m", "property": "point defect", "of": {"defect": "Te vacancy"}, "method": {"name": "DD-RSH-CAM supercell at one k-point, with the atoms held where r²SCAN+rVV10 left them after a search in PBEsol, and corrected for its size", "program": "VASP 6.6.1, with our DFT code for the band gap and the permittivities, and pydefect 0.10.1 for the correction", "known_error": "Seven anion vacancies' levels were 0.2 eV from measured ones on average."}, "notes": ["Those differ slightly, which adds to the error of any difference between the runs, and can by itself fail a check.", "The remaining notes are on the crystal's structure and ground state.", "The ground state's two gaps alone don't show whether spin–orbit coupling has inverted the bands.", "r²SCAN+rVV10 puts Cu's and Ag's filled d levels too high, so such a compound's gap is typically 0.6 to 1.1 eV too narrow, and can close.", "With spin–orbit coupling a gap in r²SCAN+rVV10 is usually too narrow, unless the bands are inverted, so it needn't be nearer the real one than the gap without."], "caution": "Some of these results are doubtful; see the notes after them.", "structure": {"cell": {"a": 6.142, "c": 11.887}, "sites": [["Cu", "4d", 0, 0.5, 0.25], ["Mg", "2a", 0, 0, 0], ["Ge", "2b", 0, 0, 0.5], ["Te", "8i", 0.2379, 0.2379, 0.3636]], "relaxed_in": "r²SCAN+rVV10", "starting_structure": "a calculated one from the Alexandria database"}, "values": {"host_band_gap_eV": 1.1, "stable_charges": [0], "further_charges_may_be_stable": true, "transition_levels": []}, "ground_state": {"method": "r²SCAN+rVV10", "program": "our DFT code", "energy_above_hull_meV_per_atom": 31, "magnetic_order": "none"}, "notes_on_the_results": {"notes": ["Charges from +2 to 0 were calculated, in a supercell of 48 atoms whose images lie 11.4 Å apart. There, at one mean-value k-point, away from Γ, VASP relaxed six defect structures with PBEsol, and then, with r²SCAN+rVV10, the best at each charge that the defect held. A relaxation stops, often at its first step in the second functional, once it is predicted to gain under 4 meV more in the first or 8 meV in the second, and that gain is counted. One that runs out of steps may have up to 50 meV left. The size correction (after Kumagai and Oba) uses a static permittivity of 11.1 to 12.3 by axis, from our DFT code's perturbation theory with r²SCAN. That functional gives this crystal a direct gap of only 0.43 eV, so the permittivity is a rough one, from a coarse k-mesh that avoids the points of high symmetry.", "VASP then ran DD-RSH-CAM on one of the defect's structures and on the perfect cell, with the atoms held. Those are the states that were stable in r²SCAN or might become so, and the hybrid hasn't tested any other charge. The valence-band top is the perfect cell's highest level, moved by r²SCAN's step from its k-point to the true top, and the gap of 1.1 eV is DD-RSH-CAM's by our DFT code. These values leave out spin–orbit coupling, which narrows the ground state's gap by 0.15 eV. DD-RSH-CAM's share of exact exchange falls from 100% at short range to 8% at long range, which is the inverse of the crystal's electronic permittivity, and is half way between at 0.4 Å. In our tests DD-RSH-CAM gives Cu₂O its measured gap, but makes those of CuCl, CuBr and CuI 0.5 to 0.8 eV too wide.", "The defect is neutral at every Fermi level, with no level found in the gap. No positive state was found to be stable in the gap. No negative state was found to be stable in the gap.", "Counting from the valence-band top, the study from r²SCAN+rVV10's energies, in HSE06's gap of 0.9 eV, has no level in the gap.", "At a charge of 0, its 2 nearest Cu (at first 2.56 Å away) move about 0.6 Å outwards, its nearest Ge (at first 2.63 Å away) moves about 0.55 Å inwards, and its nearest Mg (at first 2.79 Å away) moves about 0.2 Å outwards.", "No run was made at a negative charge, since the search stops where PBEsol shows no level of the defect's own for more electrons, so such a state isn't ruled out."]}, "run_times": {"this_property": ["Our DFT code, r²SCAN DFPT permittivity and Born charges with their ground state (8 atoms, 200 k-points, further k-points of its own for the field's response): 4.5 min on 4 vCPUs (Intel Xeon).", "Our DFT code, RPA@r²SCAN dielectric matrix at one q-point with its ground state (8 atoms, 4 k-points, 935 empty bands, 150 eV screening cutoff): 22 s on 16 vCPUs (AMD EPYC).", "Our DFT code, DD-RSH-CAM single point (8 atoms, 75 k-points): 44 s on 16 vCPUs (AMD EPYC).", "Our DFT code, DD-RSH-CAM's screened stand-in single point with band energies (8 atoms, 75 k-points, bands at 2 k-points): 88 s on 16 vCPUs (AMD EPYC).", "Our DFT code, r²SCAN single point, 2 runs (8 atoms): 12 s (75 k-points) and 17 s (200 k-points) on 4 vCPUs (Intel Xeon 6975P-C).", "Our DFT code, r²SCAN single point with band energies, 3 runs (8 atoms): from 18 s (75 k-points, bands at 4 k-points) to 72 s (5×5×5 k-mesh, bands at 70 k-points) on 4 vCPUs, summing to 1.9 min.", "Our DFT code, HSE06 single point with band energies (8 atoms, 75 k-points, bands at 2 k-points): 58 s on 16 vCPUs (AMD EPYC).", "Our DFT code, HSE06 single point (8 atoms, 75 k-points): 30 s on 16 vCPUs (AMD EPYC).", "Our DFT code, r²SCAN DFPT permittivity and Born charges with their ground state (8 atoms, 32 k-points): 7.1 min on 4 vCPUs (Intel Xeon 6975P-C).", "Our DFT code, r²SCAN DFPT Γ-point phonons with their ground state (8 atoms, 32 k-points): 16 min on 4 vCPUs (AMD EPYC 9R45).", "pydefect, finite-size charge corrections, 3 runs: 2 s each on 4 vCPUs (AMD EPYC), summing to 6 s.", "Its runs, timed or not, include those on the perfect crystal, and the semilocal search for the defect's structures."]}}